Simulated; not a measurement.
{"formula": "Ba3SiO5", "space_group": "I4/mcm", "property": "vacancy", "of": {"defect": "O vacancy", "site": ["O", "16l", 0.1272, 0.6272, 0.3373], "charge": 0}, "method": {"name": "r²SCAN supercell, relaxed in a fixed cell", "program": "dft", "known_error": "In 25 pure metals the vacancy's energy was 0.3 eV from the measured one on average and up to 1.1 eV off, and O's in twelve oxides 0.8 eV and up to 1.9; no alloy or metallic compound was checked, and of magnetic compounds only two oxides, whose O vacancies were 0.3 and 0.9 eV too high."}, "notes": ["It is in a supercell of 72 atoms that repeats every 10.3 Å.", "In the compound the chemical potential of O is at most its element's, and wherever it is lower, the vacancy costs less by as much.", "Only the neutral defect was calculated, though in a crystal with a gap a charged one may cost less.", "An element's sites are numbered in the order in which the structure lists them.", "The remaining notes are on the crystal's structure and ground state.", "The gap in r²SCAN is typically 20 to 30% too narrow, by our tests."], "values": {"formation_energy_with_its_atom_put_in_its_element_eV": 6.17, "the_same_with_no_atom_moved_eV": 6.33, "element_as": "O₂ molecules", "change_of_net_moment_muB": 0.0}, "structure": {"cell": {"a": 7.299, "c": 11.274}, "sites": [["Ba", "4a", 0, 0, 0.25], ["Ba", "8h", 0.1825, 0.6825, 0], ["Si", "4b", 0, 0.5, 0.25], ["O", "4c", 0, 0, 0], ["O", "16l", 0.1272, 0.6272, 0.3373]], "relaxed_in": "r²SCAN", "starting_structure": "a measured one from the Crystallography Open Database"}, "ground_state": {"method": "r²SCAN", "program": "dft", "energy_above_hull_meV_per_atom": 0, "magnetic_order": "none"}, "notes_on_the_results": {"notes": ["Of the sites that DFT relaxed, the cheapest is O2.", "Relaxing moves the nearest atom, Si, by 0.11 Å inwards.", "The crystal's gap in r²SCAN is 4.01 eV, and the vacancy leaves 2.0 electrons in it, about 1.1 eV above the valence band.", "A learned potential (PET-OMat) gave DFT its first guesses, and looked for other minima only at other sites. Also relaxed: O1, 0.47 eV higher (its largest move is Ba's 0.07 Å and its highest filled level lies about 3.3 eV above the valence band)."]}, "run_times": {"this_property": ["The learned potential PET-OMat, relaxations of a supercell with a vacancy (71 atoms, 2 defect positions): 64 s on 16 vCPUs (AMD EPYC).", "r²SCAN relaxation in a fixed cell, 3 runs (4 k-points): from 40 s (72 atoms, 3 steps) to 2.4 min (71 atoms, 6 steps) on 16 vCPUs (AMD EPYC), summing to 4.3 min.", "r²SCAN single point, 5 runs (71 atoms): from 37 s to 73 s (both of those: 4 k-points, spin-polarised) on 16 vCPUs, summing to 4.1 min.", "r²SCAN single point, 4 runs: from 8 s (18 atoms, 16 k-points) to 74 s (71 atoms, 4 k-points) on 4 vCPUs (AMD EPYC), summing to 2.6 min.", "Together these used 2.7 vCPU-hours.", "Its runs, timed or not, include those on the perfect crystal, but not any shared ones behind its element's energy."]}}